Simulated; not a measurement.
{"formula": "GdPd3", "space_group": "Pm-3m", "property": "Mössbauer parameters", "of": {"nucleus": "155Gd"}, "method": {"name": "r²SCAN", "program": "dft", "known_error": "In our tests its isomer shifts missed 17 measured ones by 0.02 mm/s on average, of a range of 0.7."}, "notes": ["The parameters are for atoms at rest. Velocities are for the γ ray of 86.5 keV.", "The isomer shift is against a source in SmPd₃, from the density at the nucleus by a straight line that is fitted to the measured shifts of 17 sites. Thirteen of those sites are in closely related silicides, and none is in an oxide.", "The remaining notes are on the crystal's structure and ground state.", "r²SCAN can choose the wrong magnetic order in a metal."], "caution": "The crystal's structure or ground state is in some doubt; see the notes after the results.", "structure": {"cell": {"a": 4.115}, "sites": [["Gd", "1a", 0, 0, 0], ["Pd", "3c", 0, 0.5, 0.5]], "relaxed_in": "r²SCAN", "starting_structure": "a measured one from the Crystallography Open Database"}, "values": {"sites": {"Gd": {"isomer_shift_mm_per_s": 0.07, "quadrupole_coupling_mm_per_s": 0}}}, "ground_state": {"method": "r²SCAN", "program": "dft", "energy_above_hull_meV_per_atom": 0, "magnetic_order": "antiferromagnetic", "kind_of_order_is_decided_in_this_method": false}, "notes_on_the_results": {"notes": ["No hyperfine field is given, since in our tests at Eu and Gd its contact part was 3 to 8 times the whole measured field.", "The remaining notes are on the crystal's structure and ground state.", "The magnetic order is undecided, since the lowest states are too close to rank with confidence."]}, "run_times": {"this_property": ["r²SCAN single point with electric field gradients (8 atoms, 14×14×14 k-mesh, spin-polarised): 44 s on 16 vCPUs (AMD EPYC).", "r²SCAN single point with electric field gradients (8 atoms, 11×11×11 k-mesh, spin-polarised): 92 s on 4 vCPUs (AMD EPYC).", "Together these used 18 vCPU-minutes."]}}